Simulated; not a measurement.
{"formula": "KZn(BH4)3", "space_group": "R3", "property": "lattice thermal conductivity", "of": {"temperature_K": 600}, "method": {"name": "the phonons' Boltzmann equation with three-phonon, four-phonon and isotope scattering, and wave-like tunnelling between branches, on forces from r²SCAN", "program": "The DFT code, phono3py 4.13 and FourPhonon 1.3, with our own scripts for the force constants", "known_error": "In our tests near 300 K, some in PBEsol, crystals that were too anharmonic for this method or had imaginary modes came out at 0.3 to 4 times the measured value."}, "notes": ["An element's sites are numbered in the order in which the structure lists them.", "Wavevectors q are in the reciprocal axes of the conventional cell.", "The remaining notes are on the crystal's structure and ground state.", "The gap in r²SCAN is typically 20 to 30% too narrow, by our tests."], "caution": "Some of these results are doubtful; see the notes after them.", "values": {"conductivity_W_per_m_K": null}, "structure": {"cell": {"a": 7.549, "c": 11.835}, "sites": [["K", "3a", 0, 0, -0.0112], ["Zn", "3a", 0, 0, 0.4935], ["B", "9b", 0.0306, 0.3882, 0.1545], ["H", "9b", 0.047, 0.2242, 0.576], ["H", "9b", 0.1171, 0.4401, 0.8441], ["H", "9b", 0.1519, 0.4469, 0.0731], ["H", "9b", 0.1882, 0.4432, 0.4609]], "relaxed_in": "r²SCAN", "starting_structure": "a measured one from the Crystallography Open Database"}, "ground_state": {"method": "r²SCAN", "program": "dft", "energy_above_hull_meV_per_atom": 16, "magnetic_order": "none"}, "notes_on_the_results": {"notes": ["The conductivity isn't settled, since at 600 K the calculated widths of its phonons are on average 94.2% of their frequencies, counting none as over 100%, and we trust this perturbation theory only up to 8%. Without four-phonon scattering, whose calculated rates are unsure once they are so high, the mean width would be 33.6%. The fitted force constants give no imaginary phonon.", "The solution itself came to 7.63 W/(m K), as a mean over directions. That and the figures below may be far off, and count as no values. In our tests, crystals that were too anharmonic mostly came out at 0.4 to 0.9 times their measured conductivities, but CuI at 4 times. The force constants were fitted to the forces in 92 randomly displaced supercells, with Born charges found by perturbation theory with r²SCAN.", "By direction, the solution came to 8.51 W/(m K) in the plane of a and b, and 5.89 along c.", "The heat capacity is 2.29 MJ/(m³ K). In displacements as large as classical thermal motion's, the cubic forces are 28% of the harmonic ones. The strongest bonds set that figure, which says little of a loosely held atom. Over all the modes, most of which carry little heat, the phonons' widths are on average 94.2% of their frequencies, and would be 33.6% without four-phonon scattering. Four-phonon collisions make 94% of the scattering of those that carry the heat.", "Half of the heat is carried by phonons below 23 cm⁻¹, and nine tenths below 173, in a spectrum that reaches 2564 and whose widest gap runs from 1439 to 2172. Half is carried by free paths of over 0.02 nm, in modes that hold 0.71% of the heat capacity. Half is carried by phonons that are faster than 1.8 km/s, and half by those that live longer than 0.01 ps. These medians follow whichever modes still carry the heat, so more scattering can raise them.", "By frequency, in steps of 20 cm⁻¹ from zero, the shares of the heat are 31, 34, 10, 4, 1, 0, 1, 4, 7 and 5%, with 3% above 200. By branch, counted from the lowest at each wavevector, the first 6 carry 32, 29, 12, 3, 1 and 1%, and the other 45 together 21%.", "These are the 8 modes with the largest shares of the heat on this mesh of 441 wavevectors, each with its number of equivalent wavevectors, its frequency, speed and lifetime, and their joint share: branch 1 at q = (1/7, 0, 2/3), ×6, 18 cm⁻¹, 2.2 km/s, 0.09 ps, 9.1%; branch 2 at q = (1/7, 0, 1/3), ×6, 20 cm⁻¹, 2.5 km/s, 0.05 ps, 8.6%; branch 2 at q = (1/7, 0, 0), ×6, 14 cm⁻¹, 1.9 km/s, 0.06 ps, 6.0%; branch 1 at q = (0, 1/7, 2/3), ×6, 12 cm⁻¹, 1.2 km/s, 0.15 ps, 5.0%; branch 2 at q = (0, 1/7, 1/3), ×6, 21 cm⁻¹, 1.7 km/s, 0.06 ps, 4.8%; branch 1 at q = (0, 0, 1/3), ×2, 5 cm⁻¹, 1.1 km/s, 0.18 ps, 3.0%; branch 1 at q = (0, 1/7, 1/3), ×6, 12 cm⁻¹, 1.8 km/s, 0.03 ps, 2.7%; branch 1 at q = (1/7, 0, 1/3), ×6, 17 cm⁻¹, 1.8 km/s, 0.02 ps, 2.1%. The modes nearest Γ also stand for the longer waves that the mesh misses, so their shares, and those of the lowest frequencies, depend on the mesh. The four-phonon rates are sampled at random, so the lifetime and share of a mode that is scattered mostly that way can be far off.", "It would be 1% higher without four-phonon scattering, the same with one isotope of each element, and the same by relaxation times, which treat every collision as resisting the flow. Tunnelling between modes gives 100% of it, or 7.6 W/(m K), which is left out of the shares of the heat above. In grains of 100 nm, whose walls scatter every phonon, it is 7.63 W/(m K), or 100% as much. That includes 7.6 W/(m K) of tunnelling, which was calculated again with the walls' scattering added to the modes' widths. Of the heat in those grains, tunnelling aside, half is carried below 23 cm⁻¹ and nine tenths below 173, and the lowest three branches carry 74%. With tunnelling, the conductivity within such a grain is 8.51 W/(m K) along a, 8.51 along b and 5.89 along c. Tunnelling isn't calculated again for the mean values without four-phonon scattering and with one isotope of each element, but is held at 7.6 W/(m K).", "By the fitted force constants, the lowest optical mode at Γ is 69 cm⁻¹, moving the atoms mostly perpendicular to c, with 66% of its kinetic energy on B and 32% on H (15% on H2 and 13% on H4); and the lowest mode of the waves that double the cell, at q = (0, 1/2, 1), is 24 cm⁻¹, moving the atoms mostly perpendicular to c, with 42% of its kinetic energy on Zn, 25% on B, 21% on K and 11% on H. Under 40 cm⁻¹ the fit can be off by tens of cm⁻¹, and can hide a weak instability. A mode can be low because its atoms are heavy, so these shares needn't show which atom is held most loosely.", "At 600 K its phonons are strongly damped. Heat then also shifts their frequencies, which is left out, and can change the value by a third or more. The widths and the four-phonon share may be too high, and the conductivity too low, since the crystal has stiff bonds, with phonons up to 2564 cm⁻¹, and where such bonds swing, as in a molecular ion, this method can overstate four-phonon scattering. Hydrogen's zero-point motion is large, and its effect on the force constants is left out. In our test, r²SCAN gave LiH 1.5 times its measured conductivity, and NaH 3 times a pressed pellet's.", "In its harmonic spectrum, by frozen waves, a mode at Γ or on the zone's boundary is too soft, beside the calculation's noise, to be sure of its frequency or that it's real.", "The remaining notes are on the crystal's structure and ground state.", "Its volume ends 6% larger and its cell's c ends 8% longer than in the measured structure from which it began, which is beyond the usual error."]}, "run_times": {"this_property": ["Drawing of randomly displaced supercells: 3 s on 4 vCPUs (Intel Xeon).", "r²SCAN single point, 94 runs: from 6 s (51 atoms, 12 k-points) to 16 s (85 atoms, 16 k-points) on 16 vCPUs (AMD EPYC), summing to 14 min.", "r²SCAN single point, 2 runs (51 atoms, 9 k-points): 12 to 14 s each on 4 vCPUs (AMD EPYC).", "r²SCAN DFPT permittivity and Born charges with their ground state (17 atoms, 50 k-points, further k-points of its own for the field's response): 10 s on 16 vCPUs (AMD EPYC).", "phono3py and FourPhonon, phonon Boltzmann transport with three-phonon scattering and randomly sampled four-phonon processes, after a fit of force constants to given forces (17 atoms, 441 three-phonon q-points): 4.5 min on 16 vCPUs (AMD EPYC).", "Together these used 5.1 vCPU-hours."]}}